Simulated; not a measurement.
{"formula": "PdHfF6", "space_group": "R-3", "property": "altermagnetism and spin splitting", "method": {"name": "r²SCAN", "program": "dft", "known_error": "Its classing of a given order agreed with a second analysis for all 137 antiferromagnets in our tests, so it is as sure as the calculated order and structure."}, "notes": ["The values leave out spin–orbit coupling.", "The remaining notes are on the crystal's structure and ground state.", "r²SCAN can choose the wrong magnetic order, or give one to a crystal that really has none."], "caution": "The crystal's structure or ground state is in some doubt; see the notes after the results.", "values": {"is_altermagnet": false, "largest_spin_moment_within_a_sphere_μB": 1.47}, "structure": {"cell": {"a": 5.351, "c": 14.697}, "sites": [["Pd", "3a", 0, 0, 0], ["Hf", "3b", 0, 0, 0.5], ["F", "18f", 0.0135, 0.3792, 0.2458]], "relaxed_in": "r²SCAN", "starting_structure": "a calculated one, made by putting other elements into a structure from the Materials Project or the Crystallography Open Database and relaxing it with the learned potential PET-OMat"}, "ground_state": {"method": "r²SCAN", "program": "dft", "energy_above_hull_meV_per_atom": 36, "magnetic_order": "antiferromagnetic"}, "notes_on_the_results": {"notes": ["In the calculated order, spins are opposed in 2/3 of the Pd–Pd pairs at 5.35 Å and in 1/3 at 5.79 Å. The real crystal's pattern can be another.", "It isn't an altermagnet, since a translation takes one spin's atoms to the other's, which makes the two spins' bands the same at every k-point. None of the orders that were searched is one.", "The remaining notes are on the crystal's structure and ground state.", "Without a U, the gap in r²SCAN of a compound with moments on an open d shell can be several times too narrow."]}}